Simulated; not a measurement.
{"fragment": "SiH4", "formula": "SiH4", "covered_by": "Me-amd*, 4 in the cell, or 2.4 a nm²", "abbreviations": {"Me-amd": "N,N'-dimethylacetamidinate, C4H9N2"}, "face": "Ru(10-15)", "about": "Part of a network of reactions for the thermal atomic layer deposition of Ru on itself. The slab was cut from the crystal at rev-vdW-DF2's lattice (a = 2.711, c = 4.276 Å), and is 7.2 Å thick, with its lowest 50% of atoms held. It has narrow (0001) terraces, between steps of both close-packed sorts. In rev-vdW-DF2's tests of this slab with Cl, CO and an adatom, a finer k-mesh than the energies' moved an energy of adsorption by up to 0.01 eV (0.6%), a wider cell (where the site was the same) by 0.01 eV (0.6%), and more held layers by 0.13 eV (7.0%), where the percentages are of those energies' mean size.", "method": "Plane-wave PAW DFT in our DFT code. rev-vdW-DF2 made the structures and vibrations, from starts that learned potentials proposed, and r²SCAN+rVV10, optB88-vdW and RPBE are single points on those structures. optB88-vdW is close kin to rev-vdW-DF2, so their agreement shows little. RPBE has no dispersion, so it binds large fragments too weakly, to the slab and to each other. A star marks what is adsorbed. Energies are electronic, with no zero-point energy unless they say so. PET-MAD ran with D3 dispersion. The slab is Ru100, with its lowest 50 atoms held, in a cell of 1.69 nm² by 25 Å, with a dipole correction. Its k-mesh is 2×2 shifted for structures and 2×2 shifted for energies, which are extrapolated from a Gaussian smearing of 0.2 eV. Each energy had a search for lower electronic states. rev-vdW-DF2's also tested for a magnet, and the other methods have spin only where it found one. In a bond or a structure the slab's atoms are marked (s) and the layer's (l), and z is from the slab's highest atom under the layer alone. Atoms count as bonded within 1.22 times the sum of their covalent radii plus 0.1 Å, and hollows of different stacking aren't told apart. Wavenumbers are with the slab held still, so by the reduced mass the stretch of a bond to one of its atoms is too low, by up to about half where that atom is much the lighter. The layer is held still too, so the stretch of a heavy atom's bond to one of its light atoms can be several times too low. The layer's copies are spectators, and whatever the equation names is added to them. Every structure has that same count, which stay whole on the slab but are arranged anew, and its energy is taken against the layer alone, as its own search arranged it, which needn't be the lowest way. What is added can squeeze the spectators into the rest of a small cell, which can cost more than on a wide face at this coverage. Only a metal atom that is added, bare or in a complex, may bond to spectators, and not if one of its ligands is their like. Any other bond to one counts as another species, and so as another step. Whether such a layer would form, or last at a process's temperature, isn't tested here.", "the_layer_alone_in_rev-vdW-DF2": {"copies_by_their_bonds": {"N to 1 Ru (×2)": 4}}, "known_errors": ["Against 9 binding energies of H, O and small molecules on Ru, Rh and Ir, derived from measurements, the mean absolute error was 0.33 eV (29% of the mean size) in rev-vdW-DF2, 0.49 (43%) in r²SCAN+rVV10, 0.33 (29%) in optB88-vdW and 0.29 (25%) in RPBE. In rev-vdW-DF2, all of them were too strong. RPBE's error is mostly that of NH₃ and two alkanes, which it binds too weakly or not at all. In rev-vdW-DF2, 7 differences between them of over 0.2 eV (0.61 on average) were 25% off, and 100% had the right sign. So rev-vdW-DF2 missed our pass mark (0.2 eV and 25%, with differences under 50% off and 85% right in sign). Trends between faces are barely tested. No measured case had a halogen, a precursor or a large ligand, or was on Mo or a compound.", "That check is of clean faces. Among spectators only two values were checked, water's binding among O on Ru and CO's barrier to burning among O on Rh (with 0.44 of a layer, against the measured 0.5), and the mean absolute error was 0.18 eV (20% of the mean size) in rev-vdW-DF2, 0.33 (37%) in r²SCAN+rVV10, 0.18 (21%) in optB88-vdW and 0.27 (30%) in RPBE. These are too few for a pass.", "A lower arrangement may exist. A fragment that is no step's reactant has seldom had such a start.", "Of 161 random states and tops on covered faces, a search twice as long from another seed found one lower by over 0.1 eV for 29 (18%), by 1.12 eV at most, and only a higher one for 25. It found one for 1 of the 2 that had none.", "In 14 random cases with no spin in the narrower cells, VASP's r²SCAN+rVV10 gave the saddles' heights over their two ends within 0.008 eV of this program's on average (1.0% of their mean size), and 0.04 eV at worst."], "search": "The learned potential PET-MAD relaxed 56 starts, and then 32 changes to the lowest. The starts brought the free molecule down onto the layer or into a hole in it, or took its poses from the clean face, so a lower form may lie behind a barrier. Some were set aside, as it broke up (34 starts). Another learned potential relaxed the lowest again. DFT relaxed 5 of the proposed structures.", "reaction": "SiH4(g) → SiH4*", "its_energy_eV": {"covered": {"rev-vdW-DF2": -0.34, "r²SCAN+rVV10": -0.38, "optB88-vdW": -0.45, "RPBE": 0.3, "range": "0.75 eV, 204% of their mean size (0.11 eV without RPBE)", "signs": "differ, but only by RPBE's"}}, "in_rev-vdW-DF2": {"bonded": "it lies clear of the slab", "bonds_to_the_slab_Å": "none, and the nearest contact is 3.23 Å", "own_bonds_Å": {"Si1–H2": 1.49, "Si1–H3": 1.5, "Si1–H4": 1.49, "Si1–H5": 1.49}, "bader_charge_e": -0.02, "bader_charges_e": {"Si1": 2.61, "H2": -0.66, "H3": -0.68, "H4": -0.66, "H5": -0.64}, "work_function_eV": {"the_layer_alone": 2.95, "with_it": 3.06}, "wavenumbers_cm-1": "44 56 75 107 152 215 853 876 879 935 944 2113 2157 2171 2176", "to_the_nearest_spectators_Å": ["Si1–H(l) 3.04", "Si1–H(l) 3.35", "Si1–N(l) 3.63"], "structure_Å": "Si1 0.00 0.00 3.37; H2 -1.01 -1.04 3.70; H3 0.91 0.13 4.56; H4 -0.67 1.31 3.15; H5 0.80 -0.39 2.18; H(l) 2.29 1.97 3.72; H(l) 0.84 -3.00 2.12; N(l) -3.15 -0.53 1.65"}, "notes": ["On the clean face it relaxed to SiH3* + H*.", "Some of the clean face's values are from a cell of another width."], "doubts": ["Some of these results are doubtful; see the notes after them."], "notes_on_the_results": {"doubts": ["In rev-vdW-DF2 4 of 5 starts of SiH4* didn't stay as they were. The lowest of those became SiH3* + H*, 1.54 eV below the given state, which may be short-lived.", "On PET-MAD 34 of 56 starts of SiH4* broke up, so it may split where it reaches the slab, as most of those starts put it in a ready hole in the layer. Its state is only the lowest that stayed whole."]}, "run_times": ["a search for a fragment's layers with the learned potential PET-MAD (220 atoms): 7,335 s on 16 vCPUs (AMD EPYC).", "anneals by molecular dynamics, and relaxations with a learned potential, and not DFT (160 atoms): 135 s on one shared H100.", "relaxations with a learned potential, and not DFT, 2 runs (160 to 165 atoms): 2 to 3 s each on one shared H100.", "rev-vdW-DF2 relaxation of a slab in our DFT code, 9 runs (160 to 165 atoms): 678 to 1,105 s each on 16 vCPUs (AMD EPYC).", "rev-vdW-DF2 single point on a slab in our DFT code, with a search for lower electronic states, 6 runs (160 to 165 atoms): 194 to 1,227 s each on 16 vCPUs (AMD EPYC, Intel Xeon).", "a search for a fragment's poses with the learned potential PET-MAD (105 atoms): 456 s on 16 vCPUs (AMD EPYC).", "a search for a fragment's poses among spectators with the learned potential PET-MAD (165 atoms): 2,607 s on 16 vCPUs (Intel Xeon).", "r²SCAN+rVV10 single point on a slab in our DFT code, with a search for lower electronic states, 4 runs (160 to 165 atoms): 316 to 1,135 s each on 16 vCPUs (AMD EPYC, Intel Xeon).", "optB88-vdW single point on a slab in our DFT code, with a search for lower electronic states, 4 runs (160 to 165 atoms): 80 to 312 s each on 16 vCPUs (AMD EPYC, Intel Xeon).", "RPBE single point on a slab in our DFT code, with a search for lower electronic states, 4 runs (160 to 165 atoms): 51 to 236 s each on 16 vCPUs (AMD EPYC, Intel Xeon).", "rev-vdW-DF2 force constants of an adsorbate by finite differences in our DFT code (165 atoms): 1,114 s on 16 vCPUs (AMD EPYC).", "rev-vdW-DF2 relaxation with a molecule's height held in our DFT code, with the learned potential PET-MAD choosing the steps, 2 runs (165 atoms): 345 to 532 s each on 16 vCPUs (AMD EPYC, Intel Xeon)."]}